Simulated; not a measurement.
{"material": "Nb₆C₅ on c-BN(001)", "family": "contacts to nitride semiconductors", "design": {"semiconductor": "c-BN", "face": "(001)", "contact": "Nb6C5"}, "name": "Nb₆C₅ on c-BN(001)", "semiconductor": "c-BN", "semiconductor_face": "(001)", "contact": "Nb6C5", "contact_structure": "relaxed from COD 1536531", "contact_space_group": "C2/m", "spin": "none, so any magnetic order is left out", "terminating_element": null, "segregated_element": null, "method": "Periodic cells of alternating semiconductor and contact, each with two interfaces and its own orientation of the contact, which takes the strain. The learned potential PET-MAD chose each cell's endings and arrangement. Our DFT code then relaxed all but the semiconductor's middle in r²SCAN (PAW, 480 eV). A barrier joins r²SCAN's Fermi level to the bulk's HSE06 band edges through the electrostatic potential in that middle, with spin–orbit coupling in the valence edge. It and the interface energy are means of the cell's two interfaces. The interface energy is against the bulk semiconductor and the strained contact, whose strain energy is the learned potential's, at the chemical potentials given, which are in the middle of any range that is left free, and against the pure element for any added atoms. That with no reservoir has each cell at the potentials that favour it least, of those that the two crystals allow. A relaxation has settled once its forces are under 0.12 eV/Å and the next step promises under 0.03 eV, or once they are under 0.35 eV/Å and two steps have gained under 0.03 eV.", "check_against_measurements": {"summary": "This method failed its comparison with measurements on such contacts. Against published electron barriers of 13 contacts on GaN and AlN, it was 1.16 eV off (root mean square), though studies of n-type and p-type layers differ by more than that among themselves. Within one study, the difference between two contacts was 1.00 eV off, which is worse than the 0.42 eV of predicting none. AlGaN₂, BN, most compounds and interface energies are unchecked. That comparison came before the search was made to favour stoichiometric faces, and a rerun of most of its cases was still worse than predicting none. The calculated gaps of GaN and AlN are 3.15 and 5.61 eV, against a measured 3.43 (Liu et al., MRS Proceedings) and 6.02 (Physical Review B 82, 075208, 2010). So these values are this method's, and aren't known to be a real contact's.", "properties": {}}, "notes": ["every interface is clean and at 0 K; the search lets the outer 3 to 4 Å of each crystal mix, which for a reactive metal can take up most or all of the contact, as that may be only 11 Å thick", "the search is short and can miss the lowest arrangement, and the barriers have no image lowering or band bending", "the k-mesh is shifted to leave out the zone's centre, so states at a band's very edge aren't sampled; a negative barrier means that the Fermi level lies in the band, and its size is rough", "VASP supplied the band edges' small steps from the k-mesh to the true extrema, and the spin–orbit shift", "in choosing the cells, any more or less N than a stoichiometric face has was priced at whichever end of the semiconductor's range of chemical potentials favours it least"], "electron_barrier_eV": 3.07, "hole_barrier_eV": 2.71, "hse06_band_gap_eV": 5.78, "interface_energy_J_per_m2": 4.85, "interface_energy_with_no_reservoir_J_per_m2": 5.24, "values_are": "means over the cells", "cells_without_a_result": 0, "barrier_standard_error_eV": 0.53, "barrier_standard_error_is": "from the difference between a cell's two interfaces", "chemical_potentials_against_the_elements_eV": {"B": -1.32, "N": -1.32, "Nb": -0.69, "C": -0.83}, "cells": [{"contact_face": "(11-2)", "contact_strains_percent": [4.4, -3.3], "area_angstrom2": 52.2, "formula": "C21B68N68Nb28", "electron_barrier_eV": 3.19, "hole_barrier_eV": 2.59, "interface_energy_J_per_m2": 5.02, "rough_electron_barriers_at_the_semiconductors_upper_and_lower_faces_from_the_field_in_its_middle_eV": [2.16, 4.23], "k_mesh": [6, 4, 1], "largest_force_eV_per_angstrom": 0.252, "relaxation_settled": true, "thickest_mixed_layer_angstrom": 0.0, "contact_atoms": 49, "contact_atoms_over_3.6_angstrom_from_the_semiconductors": 27, "structure_from_the_learned_potential": {"lattice_angstrom": [[2.555, 5.11, 0.0], [-7.665, 5.11, 0.0], [-1.555, 3.798, 28.016]], "species": ["Nb", "Nb", "C", "C", "Nb", "C", "Nb", "Nb", "C", "C", "Nb", "Nb", "Nb", "B", "B", "B", "B", "N", "N", "N", "N", "N", "N", "N", "N", "B", "B", "B", "B", "B", "B", "B", "B", "N", "N", "N", "N", "N", "N", "N", "N", "B", "B", "B", "B", "B", "B", "B", "B", "N", "N", "N", "N", "N", "N", "N", "N", "B", "B", "B", "B", "B", "B", "B", "B", "N", "N", "N", "N", "N", "N", "N", "N", "B", "B", "B", "B", "B", "B", "B", "B", "N", "N", "N", "N", "N", "N", "N", "N", "B", "B", "B", "B", "B", "B", "B", "B", "N", "N", "N", "N", "N", "N", "N", "N", "B", "B", "B", "B", "B", "B", "B", "B", "N", "N", "N", "N", "N", "N", "N", "N", "B", "B", "B", "B", "B", "B", "B", "B", "N", "N", "N", "N", "N", "N", "N", "N", "B", "B", "B", "B", "B", "B", "B", "B", "N", "N", "N", "N", "C", "Nb", "Nb", "Nb", "Nb", "C", "C", "Nb", "C", "Nb", "C", "Nb", "C", "Nb", "Nb", "C", "Nb", "C", "Nb", "C", "Nb", "C", "Nb", "C", "Nb", "Nb", "C", "Nb", "C", "Nb", "C", "Nb", "C", "Nb", "C", "Nb"], "cartesian_positions_angstrom": [[-5.865, 7.897, -10.587], [-0.848, 6.106, -10.183], [0.548, 4.455, -10.131], [-2.112, 7.926, -9.947], [-5.962, 4.646, -9.677], [0.39, 1.293, -9.392], [-0.931, 3.09, -9.23], [-3.498, 6.618, -8.892], [-2.219, 4.824, -8.767], [-4.666, 8.462, -8.722], [-3.94, 3.416, -8.059], [1.855, 5.013, -7.987], [-5.999, 7.2, -7.786], [-2.531, 5.087, -7.198], [-5.044, 5.133, -7.135], [-2.122, 2.527, -7.085], [-0.352, 2.669, -6.97], [-2.531, 6.348, -6.452], [-5.239, 8.911, -6.339], [0.016, 1.321, -6.331], [-5.121, 3.888, -6.338], [-2.56, 3.852, -6.318], [0.095, 6.45, -6.312], [-5.081, 6.284, -6.227], [-0.027, 3.829, -6.182], [-3.902, 8.901, -5.534], [-1.226, 6.401, -5.53], [-3.783, 6.39, -5.458], [1.254, 3.844, -5.405], [-1.273, 1.275, -5.39], [-3.866, 3.834, -5.394], [-6.39, 6.364, -5.376], [-1.245, 3.881, -5.348], [-3.829, 7.652, -4.552], [-1.287, 7.663, -4.539], [-6.411, 5.086, -4.526], [-1.278, 5.157, -4.514], [-3.813, 5.107, -4.508], [1.281, 5.12, -4.488], [-6.384, 7.652, -4.483], [-1.279, 2.567, -4.47], [-5.107, 7.658, -3.62], [-0.002, -0.011, -3.608], [-2.547, 5.124, -3.61], [-2.558, 7.663, -3.639], [-5.115, 5.102, -3.621], [0.005, 2.552, -3.589], [0.005, 5.127, -3.607], [-2.564, 2.555, -3.609], [-5.11, 8.942, -2.71], [0.0, 1.278, -2.71], [-2.555, 6.387, -2.71], [-5.11, 3.832, -2.71], [-5.11, 6.387, -2.71], [0.0, 3.832, -2.71], [0.0, 6.387, -2.71], [-2.555, 3.832, -2.71], [-3.832, 6.387, -1.807], [-3.832, 8.942, -1.807], [-1.278, 3.832, -1.807], [-1.278, 6.387, -1.807], [-3.832, 3.832, -1.807], [-6.387, 6.387, -1.807], [1.278, 3.832, -1.807], [-1.278, 1.278, -1.807], [-3.832, 7.665, -0.903], [-6.387, 5.11, -0.903], [-1.278, 5.11, -0.903], [-1.278, 7.665, -0.903], [-3.832, 5.11, -0.903], [-6.387, 7.665, -0.903], [1.278, 5.11, -0.903], [-1.278, 2.555, -0.903], [-2.555, 5.11, 0.0], [-2.555, 7.665, 0.0], [0.0, 2.555, 0.0], [0.0, 5.11, 0.0], [-2.555, 2.555, 0.0], [-5.11, 5.11, 0.0], [-5.11, 7.665, 0.0], [0.0, 0.0, 0.0], [-2.555, 6.387, 0.903], [-5.11, 3.832, 0.903], [0.0, 3.832, 0.903], [0.0, 6.387, 0.903], [-2.555, 3.832, 0.903], [-5.11, 6.387, 0.903], [-5.11, 8.942, 0.903], [0.0, 1.278, 0.903], [-1.278, 3.832, 1.807], [-1.278, 6.387, 1.807], [-6.387, 6.387, 1.807], [1.278, 3.832, 1.807], [-1.278, 1.278, 1.807], [-3.832, 3.832, 1.807], [-3.832, 6.387, 1.807], [-3.832, 8.942, 1.807], [-1.278, 5.11, 2.71], [-1.278, 7.665, 2.71], [-6.387, 7.665, 2.71], [1.278, 5.11, 2.71], [-1.278, 2.555, 2.71], [-3.832, 5.11, 2.71], [-3.832, 7.665, 2.71], [-6.387, 5.11, 2.71], [-0.001, 2.555, 3.596], [-0.004, 5.113, 3.599], [-5.104, 5.101, 3.599], [-5.111, 7.662, 3.597], [-0.001, 0.002, 3.588], [-2.551, 2.552, 3.601], [-2.552, 5.109, 3.613], [-2.554, 7.655, 3.605], [-5.11, 6.378, 4.51], [-0.004, 6.39, 4.512], [-5.119, 8.953, 4.504], [0.001, 1.269, 4.506], [-0.005, 3.838, 4.511], [-5.106, 3.819, 4.519], [-2.536, 3.826, 4.522], [-2.562, 6.383, 4.528], [-6.377, 6.369, 5.374], [-3.844, 8.937, 5.37], [-1.279, 1.27, 5.382], [-3.807, 3.784, 5.392], [1.261, 3.863, 5.379], [-1.282, 6.397, 5.408], [-3.845, 6.377, 5.416], [-1.261, 3.816, 5.423], [1.274, 2.575, 6.287], [-6.375, 5.105, 6.32], [-1.267, 7.63, 6.332], [-3.832, 5.107, 6.34], [-3.865, 7.653, 6.326], [-1.257, 2.542, 6.349], [1.257, 5.117, 6.349], [-1.277, 5.105, 6.362], [0.027, 2.312, 7.072], [-5.108, 4.827, 7.086], [-0.03, 5.399, 7.148], [-5.154, 7.906, 7.131], [-2.534, 7.734, 7.173], [-2.552, 4.94, 7.221], [-7.633, 5.11, 7.286], [-2.527, 2.555, 7.391], [-5.117, 3.833, 8.072], [0.159, 1.385, 8.119], [-2.493, 3.836, 8.142], [-0.033, 6.329, 8.231], [-5.277, 8.871, 8.297], [-3.661, 7.515, 9.161], [1.499, 5.389, 9.487], [-3.722, 4.292, 9.714], [1.142, 2.387, 9.835], [-4.994, 5.977, 10.013], [0.064, 4.183, 10.422], [-1.13, 6.057, 10.585], [-2.482, 7.96, 10.818], [-6.245, 4.722, 11.168], [-0.087, 1.159, 11.205], [-1.265, 3.04, 11.584], [-2.608, 4.802, 11.621], [-3.876, 6.486, 11.934], [1.086, 4.967, 12.343], [-0.246, 6.64, 12.472], [-4.096, 3.327, 12.658], [-5.343, 5.14, 13.014], [-6.772, 6.808, 13.211], [-0.372, 3.532, 13.407], [-1.621, 5.404, 13.599], [-2.963, 7.126, 13.849], [-4.224, 8.908, 14.185], [-0.499, 0.419, 14.267], [-1.808, 2.086, 14.498], [-4.434, 5.796, 14.912], [-5.72, 7.468, 15.13], [0.546, 4.08, 15.229], [-0.703, 5.87, 15.571], [-2.08, 7.558, 15.81], [-5.858, 4.313, 16.016], [-7.139, 6.177, 16.18], [-0.848, 2.785, 16.392], [-2.106, 4.552, 16.793], [-3.474, 6.278, 16.923], [-4.778, 7.998, 17.129]]}, "structure_relaxed_in_r2scan": {"lattice_angstrom": [[2.555, 5.11, 0.0], [-7.665, 5.11, 0.0], [-1.593, 3.751, 27.984]], "species": ["Nb", "Nb", "C", "C", "Nb", "C", "Nb", "Nb", "C", "C", "Nb", "Nb", "Nb", "B", "B", "B", "B", "N", "N", "N", "N", "N", "N", "N", "N", "B", "B", "B", "B", "B", "B", "B", "B", "N", "N", "N", "N", "N", "N", "N", "N", "B", "B", "B", "B", "B", "B", "B", "B", "N", "N", "N", "N", "N", "N", "N", "N", "B", "B", "B", "B", "B", "B", "B", "B", "N", "N", "N", "N", "N", "N", "N", "N", "B", "B", "B", "B", "B", "B", "B", "B", "N", "N", "N", "N", "N", "N", "N", "N", "B", "B", "B", "B", "B", "B", "B", "B", "N", "N", "N", "N", "N", "N", "N", "N", "B", "B", "B", "B", "B", "B", "B", "B", "N", "N", "N", "N", "N", "N", "N", "N", "B", "B", "B", "B", "B", "B", "B", "B", "N", "N", "N", "N", "N", "N", "N", "N", "B", "B", "B", "B", "B", "B", "B", "B", "N", "N", "N", "N", "C", "Nb", "Nb", "Nb", "Nb", "C", "C", "Nb", "C", "Nb", "C", "Nb", "C", "Nb", "Nb", "C", "Nb", "C", "Nb", "C", "Nb", "C", "Nb", "C", "Nb", "Nb", "C", "Nb", "C", "Nb", "C", "Nb", "C", "Nb", "C", "Nb"], "cartesian_positions_angstrom": [[-5.873, 7.917, -10.59], [-0.824, 6.13, -10.175], [0.543, 4.465, -10.126], [-2.111, 7.914, -9.93], [-5.984, 4.606, -9.692], [0.397, 1.299, -9.398], [-0.941, 3.095, -9.204], [-3.527, 6.589, -8.917], [-2.235, 4.804, -8.783], [-4.696, 8.456, -8.731], [-3.982, 3.345, -8.021], [1.869, 5.05, -7.958], [-5.992, 7.221, -7.788], [-2.497, 5.074, -7.21], [-5.064, 5.133, -7.114], [-2.135, 2.486, -7.126], [-0.342, 2.665, -6.981], [-2.508, 6.342, -6.47], [-5.236, 8.915, -6.345], [0.029, 1.318, -6.342], [-5.137, 3.88, -6.337], [-2.568, 3.841, -6.335], [0.105, 6.43, -6.314], [-5.07, 6.298, -6.23], [-0.034, 3.849, -6.223], [-3.908, 8.907, -5.527], [-1.217, 6.394, -5.529], [-3.781, 6.4, -5.46], [1.242, 3.837, -5.414], [-1.272, 1.261, -5.388], [-3.864, 3.839, -5.392], [-6.377, 6.358, -5.371], [-1.243, 3.878, -5.37], [-3.826, 7.66, -4.553], [-1.282, 7.665, -4.542], [-6.416, 5.083, -4.521], [-1.279, 5.14, -4.523], [-3.808, 5.112, -4.514], [1.278, 5.114, -4.487], [-6.387, 7.648, -4.487], [-1.277, 2.566, -4.482], [-5.109, 7.658, -3.623], [-0.006, -0.01, -3.61], [-2.546, 5.121, -3.614], [-2.558, 7.665, -3.637], [-5.115, 5.105, -3.624], [0.001, 2.554, -3.6], [0.001, 5.12, -3.612], [-2.552, 2.555, -3.615], [-5.11, 8.942, -2.71], [0.0, 1.278, -2.71], [-2.555, 6.387, -2.71], [-5.11, 3.832, -2.71], [-5.11, 6.387, -2.71], [0.0, 3.832, -2.71], [0.0, 6.387, -2.71], [-2.555, 3.832, -2.71], [-3.832, 6.387, -1.807], [-3.832, 8.942, -1.807], [-1.278, 3.832, -1.807], [-1.278, 6.387, -1.807], [-3.832, 3.832, -1.807], [-6.387, 6.387, -1.807], [1.278, 3.832, -1.807], [-1.278, 1.278, -1.807], [-3.832, 7.665, -0.903], [-6.387, 5.11, -0.903], [-1.278, 5.11, -0.903], [-1.278, 7.665, -0.903], [-3.832, 5.11, -0.903], [-6.387, 7.665, -0.903], [1.278, 5.11, -0.903], [-1.278, 2.555, -0.903], [-2.555, 5.11, 0.0], [-2.555, 7.665, 0.0], [0.0, 2.555, 0.0], [0.0, 5.11, 0.0], [-2.555, 2.555, 0.0], [-5.11, 5.11, 0.0], [-5.11, 7.665, 0.0], [0.0, 0.0, 0.0], [-2.555, 6.387, 0.903], [-5.11, 3.832, 0.903], [0.0, 3.832, 0.903], [0.0, 6.387, 0.903], [-2.555, 3.832, 0.903], [-5.11, 6.387, 0.903], [-5.11, 8.942, 0.903], [0.0, 1.278, 0.903], [-1.278, 3.832, 1.807], [-1.278, 6.387, 1.807], [-6.387, 6.387, 1.807], [1.278, 3.832, 1.807], [-1.278, 1.278, 1.807], [-3.832, 3.832, 1.807], [-3.832, 6.387, 1.807], [-3.832, 8.942, 1.807], [-1.278, 5.11, 2.71], [-1.278, 7.665, 2.71], [-6.387, 7.665, 2.71], [1.278, 5.11, 2.71], [-1.278, 2.555, 2.71], [-3.832, 5.11, 2.71], [-3.832, 7.665, 2.71], [-6.387, 5.11, 2.71], [0.001, 2.552, 3.609], [-0.001, 5.113, 3.604], [-5.108, 5.101, 3.601], [-5.113, 7.663, 3.603], [-0.002, -0.002, 3.597], [-2.552, 2.559, 3.607], [-2.553, 5.106, 3.611], [-2.555, 7.664, 3.606], [-5.104, 6.376, 4.508], [0.011, 6.389, 4.51], [-5.124, 8.953, 4.507], [0.004, 1.267, 4.519], [-0.011, 3.839, 4.518], [-5.11, 3.829, 4.512], [-2.547, 3.832, 4.525], [-2.555, 6.382, 4.511], [-6.367, 6.372, 5.397], [-3.848, 8.935, 5.385], [-1.275, 1.278, 5.406], [-3.816, 3.813, 5.415], [1.261, 3.848, 5.408], [-1.274, 6.405, 5.406], [-3.837, 6.376, 5.421], [-1.276, 3.836, 5.438], [1.287, 2.568, 6.307], [-6.387, 5.106, 6.336], [-1.255, 7.641, 6.315], [-3.835, 5.108, 6.335], [-3.855, 7.669, 6.277], [-1.256, 2.554, 6.337], [1.262, 5.115, 6.354], [-1.282, 5.128, 6.349], [0.02, 2.35, 7.072], [-5.113, 4.865, 7.123], [-0.042, 5.379, 7.146], [-5.123, 7.791, 7.189], [-2.539, 7.696, 7.123], [-2.562, 5.059, 7.273], [-7.637, 5.1, 7.289], [-2.532, 2.562, 7.371], [-5.122, 3.781, 8.051], [0.124, 1.393, 8.105], [-2.477, 3.854, 8.112], [-0.059, 6.327, 8.231], [-5.245, 8.866, 8.34], [-3.612, 7.335, 9.119], [1.455, 5.363, 9.424], [-3.685, 4.208, 9.682], [1.168, 2.318, 9.703], [-4.97, 5.908, 10.022], [0.073, 4.132, 10.403], [-1.168, 6.051, 10.528], [-2.504, 7.907, 10.792], [-6.238, 4.68, 11.11], [-0.08, 1.116, 11.156], [-1.265, 2.975, 11.518], [-2.613, 4.718, 11.602], [-3.864, 6.382, 11.918], [1.057, 4.959, 12.294], [-0.274, 6.586, 12.476], [-4.139, 3.239, 12.647], [-5.384, 5.074, 12.974], [-6.812, 6.738, 13.175], [-0.386, 3.493, 13.354], [-1.658, 5.334, 13.562], [-2.986, 7.071, 13.834], [-4.245, 8.85, 14.188], [-0.529, 0.358, 14.243], [-1.841, 2.027, 14.476], [-4.466, 5.753, 14.86], [-5.764, 7.419, 15.103], [0.51, 4.017, 15.181], [-0.727, 5.824, 15.539], [-2.112, 7.51, 15.799], [-5.869, 4.277, 15.991], [-7.181, 6.129, 16.149], [-0.865, 2.746, 16.359], [-2.126, 4.512, 16.768], [-3.479, 6.236, 16.9], [-4.814, 7.925, 17.099]]}}, {"contact_face": "(111)", "contact_strains_percent": [6.7, -4.5], "area_angstrom2": 45.7, "formula": "C20B65N66Nb26", "electron_barrier_eV": 2.95, "hole_barrier_eV": 2.83, "interface_energy_J_per_m2": 4.68, "rough_electron_barriers_at_the_semiconductors_upper_and_lower_faces_from_the_field_in_its_middle_eV": [2.75, 3.15], "k_mesh": [6, 4, 1], "largest_force_eV_per_angstrom": 0.333, "relaxation_settled": true, "thickest_mixed_layer_angstrom": 0.5, "contact_atoms": 46, "contact_atoms_over_3.6_angstrom_from_the_semiconductors": 27, "structure_from_the_learned_potential": {"lattice_angstrom": [[2.555, 5.11, 0.0], [-7.665, 2.555, 0.0], [-3.347, -1.907, 30.291]], "species": ["C", "Nb", "Nb", "Nb", "C", "Nb", "C", "C", "C", "Nb", "Nb", "Nb", "Nb", "B", "N", "N", "N", "N", "N", "B", "B", "B", "B", "B", "B", "B", "N", "N", "N", "N", "N", "N", "N", "B", "B", "B", "B", "B", "B", "B", "N", "N", "N", "N", "N", "N", "N", "B", "B", "B", "B", "B", "B", "B", "N", "N", "N", "N", "N", "N", "N", "B", "B", "B", "B", "B", "B", "B", "N", "N", "N", "N", "N", "N", "N", "B", "B", "B", "B", "B", "B", "B", "N", "N", "N", "N", "N", "N", "N", "B", "B", "B", "B", "B", "B", "B", "N", "N", "N", "N", "N", "N", "N", "B", "B", "B", "B", "B", "B", "B", "N", "N", "N", "N", "N", "N", "N", "B", "B", "B", "B", "B", "B", "B", "N", "N", "N", "N", "N", "N", "N", "B", "B", "B", "B", "B", "B", "B", "N", "N", "N", "N", "N", "C", "B", "Nb", "Nb", "Nb", "Nb", "C", "C", "Nb", "Nb", "C", "Nb", "C", "Nb", "C", "Nb", "C", "C", "Nb", "Nb", "C", "C", "Nb", "Nb", "C", "Nb", "Nb", "C", "C", "Nb", "Nb", "C", "C", "Nb"], "cartesian_positions_angstrom": [[-4.756, 6.066, -12.174], [-3.542, 4.32, -12.235], [1.751, 5.318, -12.211], [-0.528, 3.67, -11.278], [-1.979, 5.394, -11.106], [-5.68, 2.253, -11.242], [0.592, 1.674, -11.152], [-4.243, 3.384, -10.373], [0.843, 4.793, -10.181], [-5.524, 5.45, -10.064], [-3.276, 1.294, -9.73], [-0.269, 0.987, -9.388], [-2.6, 3.985, -9.332], [-3.958, 7.023, -8.463], [-1.321, 2.438, -8.174], [-6.405, 5.057, -8.177], [-3.87, 5.435, -8.148], [-3.746, 2.6, -8.07], [-1.285, 5.16, -8.06], [-0.004, 2.567, -7.342], [-5.155, 5.11, -7.291], [-5.043, 2.556, -7.282], [-2.536, 2.521, -7.214], [-2.57, 5.205, -7.185], [-7.49, 2.511, -7.139], [-0.285, 5.1, -7.045], [0.003, 1.249, -6.349], [-0.003, 3.825, -6.346], [-5.115, 3.837, -6.361], [-5.146, 6.393, -6.306], [-2.554, 3.846, -6.3], [-2.54, 1.246, -6.287], [-2.549, 6.423, -6.272], [-6.37, 3.836, -5.427], [-3.842, 3.835, -5.426], [-1.265, 1.251, -5.406], [1.265, 3.837, -5.401], [-3.832, 6.394, -5.39], [-1.303, 3.827, -5.39], [-3.847, 1.287, -5.365], [-1.267, 2.545, -4.522], [-3.839, 5.112, -4.521], [1.272, 2.554, -4.523], [-6.387, 2.561, -4.513], [1.273, 5.103, -4.505], [-3.827, 2.561, -4.509], [-1.277, 5.103, -4.501], [2.554, 5.11, -3.606], [0.005, 2.554, -3.609], [-5.106, 2.56, -3.607], [-5.109, 5.11, -3.614], [-0.001, 5.11, -3.598], [-2.552, 2.554, -3.608], [-2.562, 5.11, -3.607], [0.0, 1.278, -2.71], [0.0, 3.832, -2.71], [-5.11, 3.832, -2.71], [-5.11, 6.387, -2.71], [-2.555, 1.278, -2.71], [-2.555, 3.832, -2.71], [-2.555, 6.387, -2.71], [-3.832, 6.387, -1.807], [-6.387, 3.832, -1.807], [-1.278, 6.387, -1.807], [-3.832, 3.832, -1.807], [1.278, 3.832, -1.807], [-1.278, 1.278, -1.807], [-1.278, 3.832, -1.807], [-6.387, 2.555, -0.903], [-6.387, 5.11, -0.903], [-3.832, 2.555, -0.903], [-3.832, 5.11, -0.903], [1.278, 5.11, -0.903], [-1.278, 2.555, -0.903], [-1.278, 5.11, -0.903], [-2.555, 5.11, 0.0], [-5.11, 2.555, 0.0], [0.0, 5.11, 0.0], [-2.555, 2.555, 0.0], [-5.11, 5.11, 0.0], [0.0, 0.0, 0.0], [0.0, 2.555, 0.0], [-2.555, 6.387, 0.903], [-5.11, 3.832, 0.903], [-2.555, 1.278, 0.903], [-2.555, 3.832, 0.903], [-5.11, 6.387, 0.903], [0.0, 1.278, 0.903], [0.0, 3.832, 0.903], [-1.278, 3.832, 1.807], [-1.278, 6.387, 1.807], [1.278, 3.832, 1.807], [-1.278, 1.278, 1.807], [-3.832, 3.832, 1.807], [-3.832, 6.387, 1.807], [-6.387, 3.832, 1.807], [-1.278, 5.11, 2.71], [-3.832, 2.555, 2.71], [1.278, 5.11, 2.71], [-1.278, 2.555, 2.71], [-3.832, 5.11, 2.71], [-6.387, 2.555, 2.71], [-6.387, 5.11, 2.71], [0.002, 2.568, 3.601], [-0.001, 5.114, 3.604], [-5.105, 5.114, 3.597], [0.007, -0.002, 3.595], [-2.555, 2.56, 3.606], [-2.559, 5.118, 3.607], [-5.114, 2.553, 3.602], [0.007, 1.281, 4.501], [-5.099, 3.828, 4.507], [-2.559, 3.841, 4.511], [-2.562, 1.276, 4.511], [-5.099, 6.391, 4.51], [-2.562, 6.393, 4.523], [0.015, 3.841, 4.52], [-1.286, 1.304, 5.369], [-6.37, 3.85, 5.37], [-1.277, 3.86, 5.393], [1.31, 3.852, 5.404], [-3.826, 3.805, 5.412], [-1.286, 6.389, 5.421], [-3.84, 6.38, 5.412], [-1.286, 2.567, 6.257], [-1.276, 5.123, 6.31], [-6.351, 5.125, 6.314], [1.313, 5.126, 6.331], [-3.839, 2.547, 6.341], [-3.832, 5.098, 6.336], [-6.397, 2.562, 6.332], [0.015, 0.329, 7.079], [-0.03, 2.575, 7.15], [-5.083, 4.859, 7.146], [-2.524, 2.528, 7.223], [-2.535, 5.098, 7.244], [0.013, 5.143, 7.242], [-5.154, 2.52, 7.3], [-0.018, 3.836, 8.018], [0.024, 1.341, 8.081], [-2.523, 1.268, 8.123], [-2.651, 6.33, 8.118], [-2.477, 3.806, 8.162], [-5.07, 3.937, 8.405], [-1.218, 3.814, 8.956], [1.191, 2.776, 9.345], [-3.814, 2.242, 9.365], [-3.538, 5.189, 9.792], [-1.089, 0.954, 9.985], [-5.009, 6.78, 10.04], [0.322, 2.161, 11.131], [-6.069, 2.813, 11.244], [-0.903, 4.23, 11.212], [-2.114, 6.175, 11.075], [-5.777, 6.046, 12.106], [0.627, 5.422, 12.064], [-3.206, 2.187, 12.249], [-4.453, 4.137, 11.946], [-0.421, 1.627, 13.007], [-1.665, 3.534, 13.117], [-6.791, 2.227, 13.112], [-2.986, 5.37, 12.987], [-0.153, 4.704, 14.087], [1.12, 2.872, 14.105], [-3.949, 1.595, 14.124], [-5.312, 3.578, 14.107], [-2.486, 3.049, 15.14], [-3.715, 4.817, 15.116], [-4.915, 6.607, 15.12], [-2.103, 6.129, 15.982], [-6.025, 2.914, 16.086], [-0.908, 4.193, 16.107], [0.4, 2.336, 16.117], [-4.564, 4.074, 17.09], [-3.208, 2.255, 17.096], [-5.755, 6.054, 17.097], [0.547, 5.401, 17.195]]}, "structure_relaxed_in_r2scan": {"lattice_angstrom": [[2.555, 5.11, 0.0], [-7.665, 2.555, 0.0], [-3.297, -1.834, 30.318]], "species": ["C", "Nb", "Nb", "Nb", "C", "Nb", "C", "C", "C", "Nb", "Nb", "Nb", "Nb", "B", "N", "N", "N", "N", "N", "B", "B", "B", "B", "B", "B", "B", "N", "N", "N", "N", "N", "N", "N", "B", "B", "B", "B", "B", "B", "B", "N", "N", "N", "N", "N", "N", "N", "B", "B", "B", "B", "B", "B", "B", "N", "N", "N", "N", "N", "N", "N", "B", "B", "B", "B", "B", "B", "B", "N", "N", "N", "N", "N", "N", "N", "B", "B", "B", "B", "B", "B", "B", "N", "N", "N", "N", "N", "N", "N", "B", "B", "B", "B", "B", "B", "B", "N", "N", "N", "N", "N", "N", "N", "B", "B", "B", "B", "B", "B", "B", "N", "N", "N", "N", "N", "N", "N", "B", "B", "B", "B", "B", "B", "B", "N", "N", "N", "N", "N", "N", "N", "B", "B", "B", "B", "B", "B", "B", "N", "N", "N", "N", "N", "C", "B", "Nb", "Nb", "Nb", "Nb", "C", "C", "Nb", "Nb", "C", "Nb", "C", "Nb", "C", "Nb", "C", "C", "Nb", "Nb", "C", "C", "Nb", "Nb", "C", "Nb", "Nb", "C", "C", "Nb", "Nb", "C", "C", "Nb"], "cartesian_positions_angstrom": [[-4.816, 6.006, -12.197], [-3.601, 4.256, -12.253], [1.689, 5.265, -12.259], [-0.613, 3.624, -11.322], [-2.046, 5.347, -11.139], [-5.717, 2.193, -11.24], [0.525, 1.602, -11.197], [-4.289, 3.357, -10.391], [0.761, 4.75, -10.241], [-5.672, 5.359, -10.085], [-3.327, 1.249, -9.744], [-0.354, 0.899, -9.407], [-2.606, 3.954, -9.334], [-3.999, 6.946, -8.491], [-1.339, 2.447, -8.169], [-6.416, 5.048, -8.196], [-3.87, 5.415, -8.152], [-3.772, 2.582, -8.08], [-1.309, 5.13, -8.066], [-0.02, 2.553, -7.357], [-5.161, 5.101, -7.308], [-5.034, 2.55, -7.252], [-2.551, 2.505, -7.227], [-2.583, 5.205, -7.194], [-7.466, 2.523, -7.16], [-0.278, 5.094, -7.077], [0.021, 1.257, -6.36], [0.005, 3.827, -6.358], [-5.112, 3.834, -6.36], [-5.123, 6.389, -6.323], [-2.571, 3.847, -6.307], [-2.546, 1.24, -6.292], [-2.546, 6.414, -6.272], [-6.371, 3.841, -5.437], [-3.839, 3.837, -5.435], [-1.257, 1.242, -5.431], [1.28, 3.844, -5.432], [-3.831, 6.394, -5.4], [-1.306, 3.828, -5.419], [-3.844, 1.281, -5.379], [-1.27, 2.543, -4.535], [-3.832, 5.112, -4.514], [1.281, 2.561, -4.53], [-6.384, 2.564, -4.514], [1.277, 5.102, -4.508], [-3.832, 2.559, -4.508], [-1.272, 5.102, -4.497], [2.559, 5.112, -3.614], [0.005, 2.553, -3.623], [-5.112, 2.558, -3.61], [-5.107, 5.113, -3.617], [0.004, 5.108, -3.603], [-2.552, 2.555, -3.617], [-2.555, 5.107, -3.608], [0.0, 1.278, -2.71], [0.0, 3.832, -2.71], [-5.11, 3.832, -2.71], [-5.11, 6.387, -2.71], [-2.555, 1.278, -2.71], [-2.555, 3.832, -2.71], [-2.555, 6.387, -2.71], [-3.832, 6.387, -1.807], [-6.387, 3.832, -1.807], [-1.278, 6.387, -1.807], [-3.832, 3.832, -1.807], [1.278, 3.832, -1.807], [-1.278, 1.278, -1.807], [-1.278, 3.832, -1.807], [-6.387, 2.555, -0.903], [-6.387, 5.11, -0.903], [-3.832, 2.555, -0.903], [-3.832, 5.11, -0.903], [1.278, 5.11, -0.903], [-1.278, 2.555, -0.903], [-1.278, 5.11, -0.903], [-2.555, 5.11, 0.0], [-5.11, 2.555, 0.0], [0.0, 5.11, 0.0], [-2.555, 2.555, 0.0], [-5.11, 5.11, 0.0], [0.0, 0.0, 0.0], [0.0, 2.555, 0.0], [-2.555, 6.387, 0.903], [-5.11, 3.832, 0.903], [-2.555, 1.278, 0.903], [-2.555, 3.832, 0.903], [-5.11, 6.387, 0.903], [0.0, 1.278, 0.903], [0.0, 3.832, 0.903], [-1.278, 3.832, 1.807], [-1.278, 6.387, 1.807], [1.278, 3.832, 1.807], [-1.278, 1.278, 1.807], [-3.832, 3.832, 1.807], [-3.832, 6.387, 1.807], [-6.387, 3.832, 1.807], [-1.278, 5.11, 2.71], [-3.832, 2.555, 2.71], [1.278, 5.11, 2.71], [-1.278, 2.555, 2.71], [-3.832, 5.11, 2.71], [-6.387, 2.555, 2.71], [-6.387, 5.11, 2.71], [0.004, 2.558, 3.609], [0.0, 5.108, 3.611], [-5.107, 5.109, 3.611], [0.004, -0.002, 3.607], [-2.556, 2.549, 3.612], [-2.561, 5.114, 3.618], [-5.114, 2.556, 3.608], [0.0, 1.277, 4.508], [-5.113, 3.823, 4.517], [-2.558, 3.833, 4.508], [-2.557, 1.269, 4.515], [-5.106, 6.388, 4.521], [-2.561, 6.398, 4.526], [0.01, 3.835, 4.519], [-1.285, 1.305, 5.396], [-6.384, 3.843, 5.396], [-1.28, 3.854, 5.41], [1.301, 3.839, 5.427], [-3.831, 3.812, 5.421], [-1.285, 6.396, 5.437], [-3.844, 6.389, 5.436], [-1.289, 2.568, 6.269], [-1.28, 5.129, 6.312], [-6.364, 5.111, 6.323], [1.302, 5.121, 6.336], [-3.847, 2.556, 6.35], [-3.846, 5.09, 6.334], [-6.412, 2.57, 6.359], [-0.001, 0.281, 7.137], [-0.041, 2.581, 7.17], [-5.084, 4.891, 7.186], [-2.522, 2.545, 7.232], [-2.548, 5.105, 7.242], [0.009, 5.146, 7.247], [-5.168, 2.526, 7.321], [-0.034, 3.847, 8.021], [0.008, 1.352, 8.092], [-2.527, 1.276, 8.135], [-2.671, 6.336, 8.112], [-2.47, 3.818, 8.14], [-5.065, 3.908, 8.451], [-1.215, 3.856, 8.917], [1.234, 2.774, 9.302], [-3.827, 2.186, 9.369], [-3.519, 5.214, 9.794], [-1.058, 0.92, 9.97], [-5.01, 6.763, 10.091], [0.344, 2.16, 11.098], [-6.078, 2.819, 11.288], [-0.897, 4.24, 11.177], [-2.122, 6.177, 11.08], [-5.755, 6.0, 12.111], [0.611, 5.433, 12.072], [-3.237, 2.255, 12.234], [-4.489, 4.154, 12.063], [-0.459, 1.687, 12.983], [-1.678, 3.562, 13.09], [-6.823, 2.252, 13.118], [-2.965, 5.381, 12.995], [-0.165, 4.692, 14.07], [1.1, 2.894, 14.119], [-3.937, 1.626, 14.126], [-5.383, 3.618, 14.147], [-2.533, 3.089, 15.152], [-3.739, 4.835, 15.108], [-4.916, 6.621, 15.106], [-2.104, 6.13, 15.968], [-6.055, 2.928, 16.099], [-0.92, 4.217, 16.085], [0.374, 2.382, 16.125], [-4.584, 4.075, 17.095], [-3.224, 2.284, 17.074], [-5.777, 6.078, 17.116], [0.517, 5.426, 17.199]]}}], "notes_on_the_results": {"notes": ["the search could add or remove atoms at the chemical potentials given, as if from a reservoir, and the interface energy includes what that gained; had the two crystals been their only source, with pure elements left over, the same cells would give 5.24 J/m², or less if those elements reacted in turn"]}, "run_times": ["structure search with the learned potential PET-MAD, 2 runs (177 to 185 atoms): 835 to 917 s each on 16 vCPUs (AMD EPYC, Intel Xeon).", "r²SCAN relaxation in our DFT code, 2 runs (177 to 185 atoms): 235 to 297 s each on 16 vCPUs (AMD EPYC).", "r²SCAN single point in our DFT code (185 atoms): 409 s on 16 vCPUs (AMD EPYC).", "r²SCAN single point in our DFT code (177 atoms): 223 s on 16 vCPUs (AMD EPYC)."]}